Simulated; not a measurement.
{"formula": "MnTiO3", "space_group": "R-3", "property": "the electronic and static permittivities, Born charges and optical vibrations at Γ", "method": {"name": "the dielectric response, starting from the crystal as relaxed in r²SCAN+U (U = 1.7 eV on Mn and 1.4 eV on Ti)", "program": "our DFT code", "run_in": "PBEsol+U", "as_run": ["Perturbation theory here doesn't take r²SCAN+U with spin, so the crystal was relaxed again in PBEsol+U, with a U of 3.9 eV on Mn. Its cell is then 0.7% smaller, and its gap on the k-mesh is 2.59 eV."], "in_general": "Perturbation theory gives the electronic permittivity and Born charges, without dispersion corrections. Where it can't take the ground state's functional, the crystal is relaxed in another. Harmonic vibrations give the ions' part. Against measurements, r²SCAN's electronic permittivity was typically 5% off (HSE06's 2%), at worst 31% high or 66% low, and the top frequency 3%. Across 120 crystals, r²SCAN's static permittivity was typically 4% off below 20, and 21% above. Our DFT code gives the electrons' response and force constants. A repeat uses VASP. Our own scripts take slopes where VASP gives only forces or Berry phases, impose symmetry and sum rules, find the modes, and apply Gonze and Lee's formulas.", "caveats": ["In our tests on other crystals, without a U, PBEsol's electronic permittivity was typically 10% above measurement, and more at narrow gaps."]}, "notes": ["Our DFT code calculated the response to a field and the vibrations at Γ by perturbation theory in PBEsol+U, for the relaxed crystal, in its magnetic order."], "structure": {"cell": {"a": 5.143, "c": 14.29}, "sites": [["Mn", "6c", 0, 0, 0.1408], ["Ti", "6c", 0, 0, 0.3525], ["O", "18f", 0.015, 0.3775, 0.9227]], "relaxed_in": "r²SCAN+U (U = 1.7 eV on Mn and 1.4 eV on Ti)", "starting_structure": "a measured one from the Crystallography Open Database"}, "values": {"electronic_permittivity": 5.94, "static_permittivity": 23.2, "refractive_index": 2.437, "birefringence": 0.206, "lowest_optical_vibration_at_Γ_in_cm⁻¹": 160, "highest_vibration_at_Γ_without_the_longitudinal_shift_in_cm⁻¹": 669, "highest_vibration_at_Γ_with_the_longitudinal_shift_in_cm⁻¹": 730}, "notes_on_the_results": {"notes": ["Perturbation theory here doesn't take r²SCAN+U with spin, so the crystal was relaxed again in PBEsol+U, with a U of 3.9 eV on Mn. Its cell is then 0.7% smaller, and its gap on the k-mesh is 2.59 eV. In our tests on other crystals, without a U, PBEsol's electronic permittivity was typically 10% above measurement, and more at narrow gaps.", "Electronic permittivity ε∞, with the ions held: 6.27 in the plane of a and b and 5.28 along c, with a mean of 5.94. Well below the gap and above the vibrations, the mean gives a refractive index of 2.437, and the birefringence is 0.206, with the lower index for a field along c.", "Born charges in e, as means over directions: Mn +2.67, Ti +4.98 (principal values +3.40, +5.77 and +5.77), O −2.55 (principal values −3.84, −2.45 and −1.36).", "Static permittivity, with the ions free and the cell held: 26.1 in the plane of a and b and 17.4 along c, with a mean of 23.2. Of the 17.3 that the ions add to the mean, 6.77 comes from the vibration at 276 cm⁻¹ (kinetic energy 72% O and 23% Ti), 3.02 from that at 215 cm⁻¹ (54% Mn and 42% O) and 2.37 from that at 394 cm⁻¹ (92% O). The lowest vibration that adds 0.1 or more is at 203 cm⁻¹ (57% Mn, 24% Ti and 19% O), and adds 2.01. The polar vibrations' mean frequency, weighted by what each adds and taken over inverse squares, is 274 cm⁻¹.", "Optical vibrations at Γ, without the longitudinal shift, run from 160 to 669 cm⁻¹, and number 27. The lowest one's kinetic energy is 89% Mn, and the highest one's 99% O. With the field that a long polar wave brings, the highest frequency in any direction is 730 cm⁻¹, and that vibration's kinetic energy is 69% O and 29% Ti."]}, "run_times": {"this_calculation": ["Our DFT code, PBEsol+U single point, 2 runs (10 atoms, spin-polarised): 16 s (98 k-points) and 19 s (432 k-points) on 4 vCPUs.", "Our DFT code, PBEsol+U relaxation (10 atoms, 98 k-points, spin-polarised, 6 steps): 22 s on 4 vCPUs (AMD EPYC).", "Our DFT code, PBEsol+U single point with band energies (10 atoms, 432 k-points, bands at 92 k-points, spin-polarised): 9 s on 16 vCPUs (AMD EPYC).", "Our DFT code, PBEsol+U single point with band energies, 2 runs (10 atoms, 432 k-points, spin-polarised): 20 s (bands at 37 k-points) and 25 s (bands at 52 k-points) on 4 vCPUs (AMD EPYC).", "Our DFT code, PBEsol+U DFPT Γ-point phonons, permittivity and Born charges with their ground state (10 atoms, 162 k-points, spin-polarised): 2.2 min on 16 vCPUs (AMD EPYC).", "Together these used 45 vCPU-minutes."]}}